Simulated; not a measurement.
{"formula": "Zr4Bi2AsP", "space_group": "P-3m1", "property": "orbital make-up of the electronic states", "method": {"name": "r²SCAN, with Löwdin's projections of the states", "program": "our DFT code", "known_error": "In our tests on 61 crystals, our DFT code and VASP agreed within 0.05 eV on a centre and 1 point on a share nine times in ten, but another choice of orbitals often changes a share by 10 to 60% of itself, and typically moves a centre by 0.1 eV, or by 0.3 for an early metal's d and 0.7 for a metal's p."}, "notes": ["Our DFT code projects the states on free atoms' orbitals, made orthogonal by Löwdin's method, and our own script averages over energy, so counts and shares are approximate.", "A shell's centre is the mean energy of the middle 80% of its filled states, over all its element's atoms, and its marks are the means around their 10% and 90% points. Its count includes its share of the bonds, so a formally empty shell has one too.", "Energies are from the Fermi level, and states are counted down to −17 eV. A shell may have gaps between its marks, so its centre is a mean and needn't be a level. Weight in a distant band can pull a mark far out, and the centre too.", "Densities of states are of both spins, and are converged to about 5%, except beside narrow peaks and in dips. Those at the Fermi level are averaged over about 0.1 eV, so beside a steep edge they take in its tail.", "The rest of the states lies in shells that aren't named, such as most elements' outer s, or in no orbital, as between the atoms. Most metals' empty p shells aren't projected on, so their neighbours' counts and shares take in part of that weight.", "These states are calculated without spin–orbit coupling, which would split Bi 6p."], "structure": {"cell": {"a": 3.914, "c": 13.606}, "sites": [["Zr", "2d", "1/3", "2/3", 0.1055], ["Zr", "2d", "1/3", "2/3", 0.4032], ["Bi", "2d", "1/3", "2/3", 0.7468], ["As", "1a", 0, 0, 0], ["P", "1b", 0, 0, 0.5]], "relaxed_in": "r²SCAN", "starting_structure": "a calculated one from the Open Quantum Materials Database"}, "values": {"filled_shells": {"Zr 4d": {"electrons_per_atom": 3.1, "centre_eV": -2.54, "lower_mark_eV": null, "upper_mark_eV": -0.5}, "Bi 6s": {"electrons_per_atom": 1.6, "centre_eV": -11.14, "lower_mark_eV": -11.9, "upper_mark_eV": -9.8}, "Bi 6p": {"electrons_per_atom": 3.6, "centre_eV": -2.73, "lower_mark_eV": -4.7, "upper_mark_eV": -1.0}, "As 4s": {"electrons_per_atom": 1.5, "centre_eV": -11.91, "lower_mark_eV": -12.4, "upper_mark_eV": -10.9}, "As 4p": {"electrons_per_atom": 3.7, "centre_eV": -4.04, "lower_mark_eV": -5.3, "upper_mark_eV": -2.8}, "P 3p": {"electrons_per_atom": 3.7, "centre_eV": -4.05, "lower_mark_eV": -5.2, "upper_mark_eV": -2.8}}, "states_at_the_fermi_level_per_eV_per_atom": 0.28, "mean_states_per_eV_per_atom_in_ranges_from_the_fermi_level": {"−1.5 to 0 eV": 0.51, "−0.3 to 0 eV": 0.31, "0 to 0.3 eV": 0.23, "0 to 1.5 eV": 0.47}, "shares_at_the_fermi_level_percent": {"Zr 4d": 89, "Bi 6p": 4, "As 4p": 1, "P 3p": 1, "Bi 6s": 1, "the rest": 4}, "states_at_the_fermi_level_per_eV_per_atom_of_its_element": {"Zr 4d": 0.49, "Bi 6s": 0.006, "Bi 6p": 0.049, "As 4s": 0.0, "As 4p": 0.022, "P 3p": 0.022}}, "ground_state": {"method": "r²SCAN", "program": "our DFT code", "energy_above_hull_meV_per_atom": 2, "magnetic_order": "none"}, "notes_on_the_results": {"notes": ["Part of Zr 4d lies far down, among the s bands, which pull its lower mark down to −7.1 eV, so that isn't given as a value.", "Within 1.5 eV of the Fermi level the density of states, per eV and atom and averaged over about 0.1 eV, is highest (0.97) at the upper end of that range. Within 1.5 eV of the Fermi level it is lowest (0.22) at +0.15 eV."]}, "run_times": {"this_property": ["Our DFT code, r²SCAN single point with density of states (8 atoms, 363 k-points, 1,805-point k-mesh for the density of states): 17 s on 16 vCPUs (AMD EPYC)."]}}